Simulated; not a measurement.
{"formula": "TiO", "space_group": "C2/m", "property": "surface energy and work function", "of": {"face": "(0 1 0)", "termination": "TiO, with TiO at 2.06 Å beneath it as cut"}, "method": {"name": "r²SCAN on a slab", "program": "dft", "known_error": "In our r²SCAN tests on four faces of Fe and Ni, work functions were 0.25 to 1.0 eV too low, and Fe's mean surface energy matched measurement; other magnets' are untested."}, "notes": ["The slab was started in the crystal's magnetic order, and no other was tried at the face.", "The surface stress is rough: in our test on one face of a metal, it went from 0.8 to 1.9 N/m with the mesh and the thickness.", "The cut breaks 15.4 Ti–O (2.07 to 2.08 Å) and 15.4 Ti–Ti (2.81 to 2.88 Å) bonds per nm², for the two new faces together.", "The slab's atoms weren't shaken in DFT, so any distortion that orders the orbitals at the face may have been missed. In our tests with a U on six faces whose ions have a choice of orbitals, shaking lowered two surface energies, by 12 and 23%.", "The slab is bare and stoichiometric. A learned potential (PET-OMat) chose its cut and starting positions, from which r²SCAN relaxed it. A reconstruction may have been missed, and no other thickness was tried.", "The remaining notes are on the crystal's structure and ground state.", "A real form can lie above another if it is made at high pressure or temperature. DFT can also misrank two forms, as r²SCAN puts rutile above anatase, and hcp Co above bcc.", "Without a U, r²SCAN can turn an insulating oxide or halide with moments into a metal.", "r²SCAN can give a metal moments that are too large, or that the real one lacks, and can choose the wrong order."], "caution": "Some of these results are doubtful; see the notes after them.", "structure": {"cell": {"a": 9.301, "b": 4.128, "c": 5.849, "beta": 107.59}, "sites": [["Ti", "2a", 0, 0, 0], ["Ti", "4i", 0.3416, 0, 0.6789], ["Ti", "4i", 0.3557, 0, 0.1718], ["O", "2d", 0, 0.5, 0.5], ["O", "4i", 0.1772, 0, 0.3304], ["O", "4i", 0.1742, 0, 0.8476]], "relaxed_in": "r²SCAN", "starting_structure": "a measured one from the Crystallography Open Database", "slab": {"atoms": 100, "thickness_A": 10.3, "surface_cell": {"a": 5.85, "b": 17.73, "gamma": 89.3}}}, "values": {"surface_energy_J_per_m2": 1.37, "work_function_eV": 2.67, "tensile_surface_stress_averaged_over_directions_N_per_m": 2.9, "outer_atoms_move_out_from_slab_middle_A": {"O": {"least": 0.03, "greatest": 0.22}, "Ti": -0.09}}, "measured": ["Measured on TiO (phase not stated): work function 4.7 eV (photoemission spectroscopy)."], "ground_state": {"method": "r²SCAN", "program": "dft", "energy_above_hull_meV_per_atom": 55, "magnetic_order": "antiferromagnetic", "kind_of_order_is_decided_in_this_method": false}, "notes_on_the_results": {"notes": ["In r²SCAN+U (U = 1.4 eV on Ti) the crystal is a metal. Here it's relaxed and cut without the U, which our slabs keep only for closed shells, or for magnets with a clear gap. The slab's d or f electrons may still have settled in other orbitals than the crystal's, which isn't checked directly.", "The remaining notes are on the crystal's structure and ground state.", "The crystal lies 55 meV per atom above another structure of this formula, one from the Materials Project in space group P-62m.", "The magnetic order is undecided, since the lowest states are too close to rank with confidence."]}, "run_times": {"this_property": ["The learned potential PET-OMat, first guess at the structure, which DFT may not use (20 atoms): 8 s on 4 vCPUs (AMD EPYC).", "The learned potential PET-OMat, screening and relaxations of candidate slabs, 5 runs: from 10 s (at most 96 atoms) to 3.6 min (at most 96 atoms, 10 faces) on 16 vCPUs, summing to 8.5 min.", "r²SCAN relaxation in a fixed cell, 4 runs (spin-polarised, cell with vacuum): from 58 min (80 atoms, 20 k-points, 8 steps) to 1.9 h (100 atoms, 15 k-points, 8 steps) on 16 vCPUs (AMD EPYC), summing to 5.7 h.", "r²SCAN relaxation in a fixed cell (40 atoms, 40 k-points, spin-polarised, cell with vacuum, 6 steps): 53 min on 32 vCPUs (AMD EPYC).", "r²SCAN single point, 5 runs (spin-polarised): from 5.3 min (40 atoms, 504 k-points) to 39 min (100 atoms, 35 k-points, cell with vacuum) on 32 vCPUs (AMD EPYC), summing to 2.3 h.", "r²SCAN single point, 5 runs (spin-polarised): from 2.9 min (20 atoms, 924 k-points) to 34 min (40 atoms, 77 k-points, cell with vacuum) on 16 vCPUs (AMD EPYC), summing to 58 min.", "r²SCAN relaxation in a fixed cell, with its SCF unconverged (40 atoms, 40 k-points, spin-polarised, cell with vacuum): 15 min on 16 vCPUs (AMD EPYC).", "Together these used 214 vCPU-hours.", "These runs were for 4 cuts of its faces together."]}}